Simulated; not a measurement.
{"formula": "Sr2FeAuO6", "space_group": "C2/m", "property": "dielectric response", "method": {"name": "r²SCAN+U (U = 2.5 eV on Fe) finite displacements for the vibrations and the Born charges, by forces and Berry phases, and HSE06 perturbation theory for the electronic permittivity, at 0 K, in its magnetic order and averaged over that order's domains", "program": "dft", "known_error": "In our tests of this method on magnetic insulators in which HSE06 gave a value, most of them with a U, the electronic permittivity was typically 5% from the measured one (12 crystals, whose mean errors reached 10%), and the static one typically 7% (15, many measured at room temperature, whose mean errors reached 21%)."}, "notes": ["Perturbation theory here doesn't take r²SCAN with spin, so the electronic permittivity is HSE06's, on the same structure.", "The indices and the reflectance, at normal incidence, hold well below the gap and above the vibrations, and the polarisability is by Clausius and Mossotti's relation. A single permittivity is a mean over directions, and the single index and the reflectance follow from the mean electronic permittivity. The principal indices are listed lowest first, and the birefringence is their spread.", "Tensors have x along a and y in the plane of a and b, and a Born tensor is that of the atom at its site's listed position, with a row for each direction of the field. An element's sites are numbered in the structure's order.", "The listed frequencies are harmonic, at Γ and transverse, with each degenerate set given once. Stability away from Γ wasn't calculated.", "The values leave out spin–orbit coupling.", "The remaining notes are on the crystal's structure and ground state.", "In our tests on oxides, the gap in r²SCAN with a U missed measured ones by 0.5 eV on average, and was about as often too wide as too narrow.", "r²SCAN+U can choose the wrong magnetic order, or give one to a crystal that really has none."], "caution": "Some of these results are doubtful; see the notes after them.", "values": {"static_permittivity": 24.7, "electronic_permittivity": 7.67, "ionic_permittivity": 17.0, "refractive_index": 2.77, "principal_refractive_indices": [2.748, 2.768, 2.791], "birefringence": 0.043, "reflectance_below_the_gap": 0.22, "electronic_polarisability_Å3_per_formula_unit": 20.3, "static_permittivity_tensor": [[23.3, 0, -0.2], [0, 27.5, 0], [-0.2, 0, 23.3]], "electronic_permittivity_tensor": [[7.58, 0, -0.08], [0, 7.66, 0], [-0.08, 0, 7.76]], "born_charges_e": [{"site": "Sr", "mean": 2.5, "tensor": [[2.48, 0, -0.16], [0, 2.47, 0], [0.03, 0, 2.56]]}, {"site": "Fe", "mean": 6.24, "tensor": [[6.24, 0, 0.91], [0, 6.22, 0], [-1.08, 0, 6.28]]}, {"site": "Au", "mean": 3.4, "tensor": [[3.33, 0, -0.86], [0, 3.35, 0], [0.8, 0, 3.53]]}, {"site": "O1", "mean": -2.47, "tensor": [[-3.45, 0, -1.29], [0, -1.36, 0], [-1.37, 0, -2.6]]}, {"site": "O2", "mean": -2.43, "tensor": [[-1.9, -0.9, 0.71], [-0.9, -2.94, 1.35], [0.74, 1.21, -2.43]]}], "infrared_active_frequencies_cm-1": [134, 143, 162, 221, 234, 246, 247, 260, 294, 297, 316, 356, 569, 583, 588], "permittivity_that_each_adds": [2.49, 1.3, 0.53, 1.43, 3.18, 1.5, 2.66, 0.07, 0.18, 0.24, 0.33, 0.63, 0.92, 0.82, 0.74], "other_optical_frequencies_cm-1": [80, 83, 146, 146, 156, 219, 325, 348, 368, 555, 567, 627], "highest_polar_longitudinal_frequency_cm-1": 694}, "structure": {"cell": {"a": 9.668, "b": 5.559, "c": 5.653, "beta": 125.79}, "sites": [["Sr", "4i", 0.2501, 0, 0.7536], ["Fe", "2a", 0, 0, 0], ["Au", "2d", 0, 0.5, 0.5], ["O", "4i", 0.2474, 0, 0.3094], ["O", "8j", 0.0341, 0.2484, 0.7862]], "relaxed_in": "r²SCAN+U (U = 2.5 eV on Fe)", "starting_structure": "a calculated one from the Alexandria database"}, "ground_state": {"method": "r²SCAN+U", "program": "dft", "energy_above_hull_meV_per_atom": 73, "magnetic_order": "antiferromagnetic"}, "notes_on_the_results": {"notes": ["Of the 17.0 that the ions add to the mean permittivity, 3.18 comes from the vibration at 234 cm⁻¹ (kinetic energy 81% Fe and 11% O), 2.66 from that at 247 cm⁻¹ (79% Fe and 16% O) and 2.49 from that at 134 cm⁻¹ (62% Sr, 22% Au and 16% O). The polar vibrations' mean frequency, weighted by what each adds and taken over inverse squares, is 206 cm⁻¹.", "The lowest optical vibration's kinetic energy is 93% O, and the highest one's 100% O.", "Where the gap without exact exchange is narrow or closed, as it is here, HSE06's electronic permittivity can be far off.", "The structure's symmetry forbids piezoelectricity.", "For comparison, the crystal was relaxed again and calculated wholly in PBEsol, with a U of 3.5 eV on Fe. Its volume there is 1.2% smaller. Its gap on the k-mesh is then 0.67 eV. That gives a mean electronic permittivity of 12.22 and a static one of 30.1, with the lowest vibration at 82 cm⁻¹. That relaxation, and any run in PBEsol with phonons or Berry phases, count in this record's times, but not in its values.", "The remaining notes are on the crystal's structure and ground state.", "The crystal's relaxation began in space group R-3 with 10 atoms in the primitive cell, and didn't keep that symmetry."]}, "run_times": {"this_property": ["r²SCAN+U finite-difference Γ-point phonons with their ground state (20 atoms, 108 k-points, spin-polarised): 29 min on 16 vCPUs (Intel Xeon).", "r²SCAN+U single point with Berry-phase polarisation, 31 runs (20 atoms, 196 k-points, spin-polarised): 26 s to 2.1 min each on 16 vCPUs, summing to 40 min.", "HSE06 single point (20 atoms, 32 k-points, spin-polarised): 77 s on 16 vCPUs (Intel Xeon).", "HSE06 DFPT permittivity and Born charges with their ground state (20 atoms, 32 k-points, further k-points of its own for the field's response, spin-polarised): 49 min on 32 vCPUs (Intel Xeon).", "PBEsol+U single point (20 atoms, 32 k-points, spin-polarised): 30 s on 4 vCPUs (Intel Xeon).", "PBEsol+U single point (20 atoms, 192 k-points, spin-polarised): 14 s on 16 vCPUs (AMD EPYC).", "PBEsol+U relaxation, 2 runs (20 atoms, spin-polarised): 16 s (168 k-points, 2 steps) and 59 s (96 k-points, 6 steps) on 16 vCPUs.", "PBEsol+U single point with band energies, 3 runs (20 atoms, 168 k-points, spin-polarised): from 13 s (bands at 51 k-points) to 49 s (bands at 286 k-points) on 16 vCPUs, summing to 1.7 min.", "PBEsol+U DFPT Γ-point phonons, permittivity and Born charges with their ground state (20 atoms, 108 k-points, further k-points of its own for the field's response, spin-polarised): 9.6 min on 16 vCPUs (Intel Xeon).", "Together these used 48 vCPU-hours."]}}